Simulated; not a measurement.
{"material": "amorphous SiO₂/largely crystalline HfO₂ with an oxide layer of 50% Dy and 50% Nb", "family": "dipole layers between amorphous silica and largely crystalline hafnia", "design": {"dopant": "Dy", "codopant": "Nb", "share": 50}, "added_cations_1e14_per_cm2": {"Dy": 3.63, "Nb": 3.63}, "method": "Learned potentials made this structure. NEP89 quenched the two films, and PET-MAD relaxed them, and then, with every mass set to 25 u, melted the middle of the stack at 5000 K, held it at 3200 K for 4.5 ps, cooled it to 1400 K in 9 ps and then to 100 K, and relaxed it. r²SCAN in our DFT code at 500 eV (PAW, Γ point, dipole correction) then relaxed it for up to 12 steps, towards 0.12 eV/Å. Atoms tagged 0 stayed where the potentials put them, and those tagged 2 moved as one body. The undoped stacks' and crystalline oxides' values were calculated beforehand in our DFT code, with the same PAW files. A threshold shift is the vacuum step of a blank, which is the same stack with a layer of HfO₂, less this stack's. The learned potential is poor for open 4f shells, so it melted Y in place of Dy, and only the DFT relaxation tells the two apart. There Dy is trivalent, with its 4f electrons held in the core, so their levels are left out of the gap.", "check_against_measurements": "This method missed its check: for six elements, differences between mean shifts were 0.32 V off, where 0.25 was allowed and predicting no change gives 0.44. That supports a large change's direction, and not its size. The other quantities are unchecked. Measured with Dy alone, in other stacks: about −0.25 V from a 1 nm cap, of which an unknown share reached the interface (Van Elshocht et al., Journal of Vacuum Science and Technology B 27, 209, 2009). No measured shift was compared for Nb.", "limits": "There is no silicon channel, gate metal or fixed charge, and the layer was put at the interface by hand. The potentials have no explicit long-range electrostatics. PET-MAD's energies favour large dipoles more than r²SCAN's do, so it probably exaggerates differences between layers. The slab's free faces can set its gap. The melt's height is fixed by an assumed volume for each oxide, which the added thickness mostly repeats.", "note": "This is one small glass. Its step scatters from glass to glass by 0.6 to 1.2 V, depending on the layer, so only the mean of many is a prediction. A state's shares are as our DFT code divides it among the atoms, and another division would give other shares.", "caution": "Some of these results are doubtful; see the notes after them.", "zero_of_the_shifts": "The blank only adds HfO₂ to HfO₂, which should shift nothing, yet its vacuum step lies 0.26 ± 0.05 V from that of the stack with no layer, for an unknown cause. So the zero of these shifts is unsure by about that much, and those from the blank were mostly more negative than the measured ones.", "threshold_shift_of_all_cells_V": {"mean": -0.308, "standard_error": 0.074, "cells": 126, "mean_from_the_stack_with_no_layer": -0.041}, "r2SCAN": {"vacuum_step_hafnia_less_silica_eV": -1.215, "slab_gap_eV": 3.767, "highest_filled_state_shares": {"O": 0.95, "Si": 0.0, "Hf": 0.04, "Dy": 0.0, "Nb": 0.01}, "lowest_empty_state_shares": {"O": 0.31, "Si": 0.0, "Hf": 0.06, "Dy": 0.0, "Nb": 0.63}, "threshold_shift_V": -0.136, "largest_force_left_eV_per_angstrom": 0.097, "dopants": {"Dy": {"effective_coordination_number": 4.7, "oxygen_bond_angstrom": 2.198, "share_of_its_oxygens_on_Si": 0.25, "share_of_its_oxygens_on_Hf": 0.6}, "Nb": {"effective_coordination_number": 4.82, "oxygen_bond_angstrom": 1.929, "share_of_its_oxygens_on_Si": 0.2, "share_of_its_oxygens_on_Hf": 0.6}}, "Si_O_Si_bridges": 44, "oxygens_on_one_Si": 8, "O_O_bonds": 0}, "structure_from_the_learned_potentials": {"cell_angstrom": [10.5, 10.5, 29.0], "elements": "O O O O Si O O Si O Si O Si O O O O O Si Si O O Si Si Si O Si O O O Si O O O Si Si O O O Si O Si O O Si O Si O O Si O O O O O Si O O O O O O Si O Si Si O O O Si O O Si O O Hf O O O O O Hf O Hf Hf O O O Hf Hf O Hf Hf O O Hf Hf O O O O O O O O O Hf O O Hf Hf O O O O O O O Hf O O O Hf Hf Hf O Hf Hf O O O Hf O O O Hf O O O Hf O Hf O Hf O O O Dy O O Nb O Nb O O Dy Nb O O O Dy O Dy O O O Nb O O", "tags": "111010101100111010101010011111110101000001110000000000011001110011110001112212122212112122222111111122121221212212112121112111222212211221112122111111111111111111111111", "positions_angstrom": [[2.553, 5.621, 11.518], [7.832, 8.272, 9.593], [9.776, 2.113, 11.974], [5.884, 2.443, 5.335], [2.911, 1.289, 11.302], [0.564, 1.267, 5.25], [6.225, 2.165, 11.894], [8.22, 1.629, 8.136], [8.997, 6.095, 9.123], [2.956, 5.974, 9.996], [4.979, 0.571, 7.101], [3.121, 4.092, 7.518], [6.712, 10.016, 11.343], [0.664, 9.142, 9.686], [0.447, 8.899, 12.429], [8.508, 2.124, 5.096], [9.306, 10.174, 10.9], [9.2, 8.319, 5.713], [1.688, 8.324, 8.801], [8.0, 7.351, 5.107], [5.587, 1.007, 9.589], [5.835, 0.018, 8.354], [8.023, 9.148, 10.965], [1.862, 1.843, 8.613], [3.276, 1.653, 5.467], [4.389, 7.983, 8.805], [8.454, 2.08, 9.655], [3.316, 4.747, 9.011], [10.381, 6.188, 11.53], [1.164, 5.768, 12.454], [10.16, 4.038, 10.159], [1.744, 6.793, 9.33], [7.012, 6.582, 7.384], [9.328, 5.371, 10.543], [3.934, 6.487, 6.005], [3.148, 8.977, 9.082], [9.583, 1.3, 7.332], [5.411, 6.386, 5.311], [4.66, 1.943, 6.285], [0.157, 7.94, 5.063], [6.974, 6.236, 5.782], [1.577, 0.394, 11.512], [3.018, 1.785, 9.745], [9.854, 2.468, 10.419], [1.915, 0.639, 7.521], [9.534, 1.0, 5.729], [1.792, 3.168, 7.65], [2.84, 7.321, 5.146], [8.152, 7.243, 8.344], [7.395, 0.229, 7.947], [2.162, 9.77, 5.26], [4.149, 7.168, 7.447], [7.429, 4.682, 5.464], [3.195, 5.057, 6.23], [1.643, 8.293, 5.643], [4.229, 0.436, 11.69], [4.361, 6.87, 10.018], [9.048, 9.944, 5.462], [7.467, 2.858, 7.377], [7.94, 5.014, 11.272], [2.899, 4.13, 14.616], [5.751, 0.807, 11.197], [4.41, 3.12, 7.374], [1.981, 0.748, 5.876], [2.117, 3.263, 13.507], [0.519, 1.737, 9.529], [5.633, 8.951, 8.617], [2.95, 2.642, 12.247], [7.337, 3.072, 5.769], [9.196, 7.953, 7.316], [1.437, 8.235, 7.24], [0.393, 9.854, 11.104], [1.033, 3.182, 16.944], [0.387, 8.439, 20.244], [2.199, 0.431, 23.509], [0.446, 6.829, 23.933], [2.628, 9.874, 15.42], [2.202, 9.677, 21.924], [3.872, 0.476, 19.828], [5.7, 9.685, 21.921], [9.198, 0.432, 23.507], [5.699, 7.158, 22.122], [9.147, 9.798, 19.823], [5.699, 0.434, 23.505], [5.888, 3.09, 18.231], [7.362, 3.625, 20.344], [5.699, 1.908, 22.115], [4.086, 1.916, 18.327], [7.45, 8.271, 22.405], [7.45, 4.389, 23.878], [5.699, 5.684, 23.51], [0.451, 3.017, 22.407], [3.95, 4.388, 23.881], [0.615, 3.112, 20.009], [8.978, 9.882, 16.335], [0.183, 1.855, 18.258], [3.509, 6.432, 16.756], [5.594, 8.501, 18.213], [7.461, 8.537, 20.158], [0.943, 6.152, 16.786], [0.449, 4.387, 23.878], [9.2, 7.153, 22.112], [3.666, 1.936, 16.294], [7.452, 6.831, 23.932], [7.382, 0.619, 19.8], [7.45, 3.021, 22.404], [2.199, 7.15, 22.118], [3.801, 5.76, 19.971], [3.948, 8.269, 22.408], [7.407, 7.36, 17.862], [7.45, 9.639, 23.88], [0.448, 9.636, 23.875], [8.966, 6.294, 18.655], [2.199, 1.9, 22.117], [2.14, 0.866, 18.006], [3.932, 8.498, 20.247], [3.947, 6.83, 23.937], [5.615, 4.425, 19.779], [9.2, 1.903, 22.117], [8.688, 3.646, 14.767], [4.002, 3.103, 20.272], [2.306, 4.411, 19.871], [3.949, 3.02, 22.406], [4.126, 7.176, 18.562], [5.627, 0.633, 18.043], [2.159, 9.829, 19.724], [2.199, 5.68, 23.51], [5.699, 4.436, 21.923], [3.949, 1.58, 23.933], [3.951, 9.638, 23.882], [2.309, 4.641, 16.471], [7.448, 1.582, 23.93], [9.197, 9.68, 21.922], [0.432, 0.446, 19.842], [5.678, 9.852, 19.73], [9.2, 4.43, 21.92], [0.449, 1.578, 23.936], [8.899, 2.962, 18.196], [0.315, 7.2, 18.452], [0.85, 5.722, 19.639], [9.199, 5.683, 23.504], [7.365, 5.835, 16.477], [0.45, 8.266, 22.404], [2.202, 4.429, 21.925], [5.978, 6.08, 18.744], [8.965, 10.109, 14.176], [9.283, 4.494, 19.705], [6.318, 5.059, 13.759], [8.996, 6.6, 14.166], [7.36, 1.697, 18.034], [0.128, 0.851, 16.216], [9.626, 8.356, 13.66], [2.166, 8.343, 18.238], [1.426, 1.96, 14.242], [9.618, 1.838, 14.06], [7.835, 5.272, 14.804], [0.924, 4.232, 12.976], [10.429, 8.546, 15.481], [9.096, 0.511, 18.149], [6.128, 4.246, 11.843], [9.365, 8.649, 18.083], [2.01, 7.752, 15.561], [7.675, 1.138, 16.307], [7.537, 8.582, 16.299], [8.295, 8.201, 12.246], [2.098, 1.014, 15.92], [1.393, 6.775, 13.69], [3.219, 3.918, 18.101]]}, "structure_after_r2SCAN": {"cell_angstrom": [10.5, 10.5, 29.0], "elements": "O O O O Si O O Si O Si O Si O O O O O Si Si O O Si Si Si O Si O O O Si O O O Si Si O O O Si O Si O O Si O Si O O Si O O O O O Si O O O O O O Si O Si Si O O O Si O O Si O O Hf O O O O O Hf O Hf Hf O O O Hf Hf O Hf Hf O O Hf Hf O O O O O O O O O Hf O O Hf Hf O O O O O O O Hf O O O Hf Hf Hf O Hf Hf O O O Hf O O O Hf O O O Hf O Hf O Hf O O O Dy O O Nb O Nb O O Dy Nb O O O Dy O Dy O O O Nb O O", "tags": "111010101100111010101010011111110101000001110000000000011001110011110001112212122212112122222111111122121221212212112121112111222212211221112122111111111111111111111111", "positions_angstrom": [[2.49, 5.519, 11.469], [7.784, 8.263, 9.55], [9.77, 1.973, 11.944], [5.884, 2.443, 5.335], [2.887, 1.086, 11.226], [0.564, 1.267, 5.25], [6.23, 1.934, 11.986], [8.22, 1.629, 8.136], [8.971, 6.069, 9.11], [2.931, 5.956, 9.983], [4.979, 0.571, 7.101], [3.121, 4.092, 7.518], [6.665, 9.809, 11.412], [0.524, 9.085, 9.592], [0.479, 8.64, 12.292], [8.508, 2.124, 5.096], [9.248, 10.053, 10.989], [9.2, 8.319, 5.713], [1.638, 8.297, 8.799], [8.0, 7.351, 5.107], [5.626, 0.942, 9.645], [5.835, 0.018, 8.354], [7.995, 8.991, 10.996], [1.862, 1.843, 8.613], [3.276, 1.653, 5.467], [4.346, 7.99, 8.814], [8.444, 2.028, 9.661], [3.326, 4.736, 9.006], [10.272, 6.05, 11.518], [1.082, 5.537, 12.351], [10.127, 3.969, 10.122], [1.71, 6.763, 9.325], [7.012, 6.582, 7.384], [9.228, 5.26, 10.488], [3.934, 6.487, 6.005], [3.087, 8.96, 9.111], [9.583, 1.3, 7.332], [5.411, 6.386, 5.311], [4.66, 1.943, 6.285], [0.157, 7.94, 5.063], [6.974, 6.236, 5.782], [1.545, 0.217, 11.417], [3.04, 1.688, 9.708], [9.852, 2.398, 10.418], [1.915, 0.639, 7.521], [9.534, 1.0, 5.729], [1.792, 3.168, 7.65], [2.84, 7.321, 5.146], [8.152, 7.243, 8.344], [7.395, 0.229, 7.947], [2.162, 9.77, 5.26], [4.149, 7.168, 7.447], [7.429, 4.682, 5.464], [3.195, 5.057, 6.23], [1.643, 8.293, 5.643], [4.192, 0.228, 11.631], [4.311, 6.873, 10.022], [9.048, 9.944, 5.462], [7.467, 2.858, 7.377], [7.832, 4.83, 11.142], [2.752, 3.765, 14.51], [5.734, 0.616, 11.241], [4.41, 3.12, 7.374], [1.981, 0.748, 5.876], [1.943, 2.949, 13.391], [0.532, 1.714, 9.525], [5.584, 8.96, 8.619], [2.886, 2.407, 12.19], [7.337, 3.072, 5.769], [9.196, 7.953, 7.316], [1.437, 8.235, 7.24], [0.337, 9.688, 11.075], [0.904, 2.623, 16.896], [0.208, 7.722, 20.027], [1.998, -0.329, 23.277], [0.246, 6.069, 23.701], [2.408, 9.416, 15.143], [2.002, 8.918, 21.693], [3.677, -0.24, 19.573], [5.499, 8.925, 21.689], [8.998, -0.328, 23.275], [5.499, 6.398, 21.89], [8.963, 9.107, 19.598], [5.498, -0.325, 23.274], [5.717, 2.41, 17.986], [7.163, 2.872, 20.103], [5.498, 1.148, 21.884], [3.906, 1.246, 18.081], [7.25, 7.512, 22.173], [7.249, 3.629, 23.646], [5.498, 4.924, 23.278], [0.25, 2.257, 22.175], [3.75, 3.628, 23.65], [0.405, 2.405, 19.839], [8.8, 9.25, 16.111], [-0.003, 1.198, 18.06], [3.351, 5.821, 16.639], [5.379, 7.821, 18.03], [7.275, 7.816, 19.903], [0.765, 5.586, 16.552], [0.249, 3.627, 23.646], [8.999, 6.393, 21.88], [3.48, 1.412, 16.062], [7.252, 6.072, 23.7], [7.198, -0.095, 19.578], [7.25, 2.261, 22.172], [1.999, 6.39, 21.887], [3.619, 5.026, 19.848], [3.748, 7.51, 22.177], [7.23, 6.755, 17.733], [7.249, 8.879, 23.648], [0.247, 8.877, 23.644], [8.783, 5.644, 18.511], [1.999, 1.14, 21.886], [1.96, 0.252, 17.76], [3.711, 7.79, 20.039], [3.747, 6.07, 23.705], [5.411, 3.7, 19.555], [9.0, 1.143, 21.886], [8.508, 3.144, 14.606], [3.814, 2.343, 20.042], [2.116, 3.669, 19.653], [3.748, 2.261, 22.175], [3.976, 6.45, 18.46], [5.448, -0.04, 17.816], [1.968, 9.137, 19.506], [1.998, 4.921, 23.279], [5.498, 3.676, 21.691], [3.748, 0.82, 23.701], [3.75, 8.878, 23.65], [2.151, 4.1, 16.363], [7.248, 0.822, 23.699], [8.996, 8.921, 21.69], [0.248, -0.26, 19.613], [5.479, 9.181, 19.511], [9.0, 3.67, 21.689], [0.249, 0.818, 23.704], [8.724, 2.298, 17.98], [0.112, 6.524, 18.246], [0.71, 4.99, 19.333], [8.998, 4.923, 23.272], [7.227, 5.264, 16.326], [0.25, 7.506, 22.172], [2.001, 3.669, 21.694], [5.808, 5.404, 18.606], [8.922, 9.538, 14.028], [9.082, 3.804, 19.496], [6.182, 4.683, 13.602], [8.871, 6.125, 14.0], [7.18, 1.028, 17.82], [-0.075, 0.37, 16.001], [9.712, 7.794, 13.469], [1.952, 7.732, 17.98], [1.213, 1.65, 14.09], [9.401, 1.31, 13.942], [7.713, 4.792, 14.637], [0.859, 4.004, 12.813], [10.324, 8.008, 15.36], [8.914, -0.155, 17.932], [6.024, 3.983, 11.665], [9.192, 7.983, 17.873], [1.932, 7.291, 15.558], [7.504, 0.55, 16.082], [7.322, 8.015, 16.179], [8.314, 7.869, 12.103], [1.891, 0.538, 15.687], [1.165, 6.546, 13.605], [3.163, 3.312, 17.922]]}, "notes_on_the_results": {"known_limit": "Where our DFT code holds a lanthanide's 4f shell in the core, it uses pslibrary's PAW files with an added f projector. That projector was set by agreement with VASP, so a repeat in VASP isn't wholly independent. "}, "run_times": ["melt and quench of 2 cells with the learned potential PET-MAD, 64 runs (168 atoms): 1,987 to 5,715 s each on 4 vCPUs (AMD EPYC, Intel Xeon).", "r²SCAN relaxation in our DFT code, 127 runs (168 atoms): 121 to 622 s each on 16 vCPUs (AMD EPYC, Intel Xeon).", "HSE06 single point in our DFT code, 4 runs (168 atoms): 424 to 1,151 s each on 16 vCPUs (AMD EPYC, Intel Xeon)."]}